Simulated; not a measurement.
{"reaction": "MoCl5(NH2Me) → MoCl5 + MeNH2", "what": "Loss of NH2Me from pentachloro(methylamine)molybdenum as a neutral molecule, in the gas", "ligands": {"NH2Me": "methylamine"}, "about": "Each species is calculated as one uncharged molecule in vacuum, in its lowest form found, whatever its form in a real solid, liquid or vapour. Molecules are chosen to fill series, and some have never been made.", "series": ["Loss of NH2Me from MCl5(NH2Me) as a neutral molecule, in the gas", "Loss of L from MoCl5L as a neutral molecule, in the gas"], "method": {"program": "The DFT code, in Gaussian basis sets, with all electrons and scalar relativity (X2C).", "structures": "Shapes, conformers and spins were searched with the learned potential OrbMol-v2. The lowest few of each spin were then relaxed in PBE0-D3(BJ), which also gave the harmonic vibrations. That used x2c-TZVPPall on C and H, and the energies' basis on other atoms.", "energies": "Single points on those structures, each with a search for lower electronic states, in x2c-TZVPPall (quadruple zeta from K on) with added diffuse functions, and with no counterpoise correction. Open shells are unrestricted, and so is a singlet where that lowers it. Each species has the spin that is lowest in ωB97M-V, which is the main method. ωB97M(2) is a double hybrid. Its second-order term can fail badly for a partly filled d shell, above all in the first row.", "CCSD(T)": "On restricted Hartree–Fock orbitals, in x2c-TZVPPall, plus MP2's change on going to x2c-QZVPPall with added diffuse functions. Hf to Hg instead have cc-pwCVTZ-PP and cc-pwCVQZ-PP, with core potentials. The valence is correlated, with any shells just under it, and the rest is frozen. It isn't extrapolated to a complete basis.", "thermal_terms": "An ideal gas at 1 bar, of rigid rotors with PBE0-D3(BJ)'s unscaled harmonic vibrations. The entropy of modes under about 100 cm⁻¹ is damped by Grimme's formula. Only one conformer counts, so entropies and free energies of floppy molecules are rough. All the methods share these terms, and the spin–orbit shift.", "charges_and_bond_orders": "Intrinsic charges and spin populations come from the DFT code's own form of intrinsic atomic orbitals, and bond orders are Wiberg–Mayer indices in similar orbitals.", "spin_orbit_coupling": "Its shift is that of self-consistent two-component PBE0, in a triple-zeta basis with spin–orbit core potentials on heavy atoms. A light degenerate radical has its first-order lowering instead, and a free F, Cl or Br atom has its hydride's shift plus that lowering (an atom's from the DFT code's built-in PBE atom)."}, "check_against_measurements": "On 25 measured binding enthalpies of neutral ligands (mostly CO on transition metals, and amines and ethers on group 13), ωB97M-V is off by a mean of 13 kJ/mol (12%), and misses the marks that were set beforehand. Its changes between like molecules are 52% off, and 23 of the 27 clear ones have the right sign. The other methods' mean errors are PBE0-D3(BJ) 14% (a miss), r²SCAN-D4 17% (a miss), ωB97M(2) 27% (a miss), CCSD(T) 9.9% on 18. CCSD(T)'s leaves out 2 cases with a free Cu atom or opposed spins, withheld by a rule made after this check showed that such values can be far off.", "check_of_the_search": "Of 139 random reactions that were searched again, with 2.5 times the effort and other random starts, 0 of 263 species and 2 of 32 saddles came out over 4 kJ/mol lower. The largest fall in a barrier was 41 kJ/mol (13%). The reaction enthalpies moved by a mean of 0.1 kJ/mol (0.04%). That leaves out 1 whose repeat hadn't ended.", "products_less_reactants": {"enthalpy_at_298_K_kJ_per_mol": {"ωB97M-V": 119.1, "PBE0-D3(BJ)": 116.7, "r²SCAN-D4": 115.1, "ωB97M(2)": 124.9, "CCSD(T)": 123.9}, "agreement": "The 5 values agree on its sign. They span 10 kJ/mol, or 8% of ωB97M-V's.", "its_parts_kJ_per_mol": {"ωB97M-V electronic energy": 129.5, "spin–orbit shift": -0.7, "PBE0-D3(BJ) zero-point energy": -11.8, "heating to 298 K": 2.1}, "PBE0-D3(BJ)_entropy_at_298_K_J_per_mol_K": 163, "ωB97M-V_Gibbs_energy_at_1_bar_kJ_per_mol": {"298 K": 70, "500 K": 37, "700 K": 3}, "D3(BJ)_dispersion's_part_of_PBE0's_value_kJ_per_mol": 21.5}, "the_broken_bond_in_PBE0-D3(BJ)": {"ligand": "NH2Me", "distances_Å": {"Mo–N": 2.295}, "bond_order": 0.38, "relaxed_force_constant_N_per_m": 107, "ligand's_intrinsic_charge_e": 0.25, "ligand's_Bader_charge_e": 0.18, "electronic_energy_to_part_the_unrelaxed_fragments_kJ_per_mol": 169, "their_relaxation_afterwards_kJ_per_mol": {"the rest": -39, "the ligand": -2}}, "ceilings_on_the_rate": {"method": "A rough ceiling, as no path was searched: the equilibrium constant, times the rate at which the two products would rejoin if every collision of hard spheres 5 Å across did so, and at most kT/h. A barrier to rejoining, a change of spin or the need to line up makes the real rate lower, perhaps by powers of ten. It's the forward rate alone, in the high-pressure limit, so a small molecule at a reactor's pressure can be far slower, and a surface far faster. The rates aren't checked against measurements, and an error of 10 kJ/mol changes one 8-fold at 300 °C. The methods share their entropies, whose error can be tenfold too, and isn't in the spread.", "200 °C": {"log10_of_the_rate_per_s": {"ωB97M-V": 5.3, "PBE0-D3(BJ)": 5.6, "r²SCAN-D4": 5.8, "ωB97M(2)": 4.7, "CCSD(T)": 4.8}, "spread_across_methods_in_powers_of_ten": 1.1, "in_ωB97M-V": {"set_by": "the products' parting", "ΔH_kJ_per_mol": 118, "log10_of_the_prefactor_of_exp(−ΔH/RT)_per_s": 18.4}}, "300 °C": {"log10_of_the_rate_per_s": {"ωB97M-V": 7.6, "PBE0-D3(BJ)": 7.8, "r²SCAN-D4": 8.0, "ωB97M(2)": 7.1, "CCSD(T)": 7.2}, "spread_across_methods_in_powers_of_ten": 0.9, "in_ωB97M-V": {"set_by": "the products' parting", "ΔH_kJ_per_mol": 117, "log10_of_the_prefactor_of_exp(−ΔH/RT)_per_s": 18.3}}, "400 °C": {"log10_of_the_rate_per_s": {"ωB97M-V": 9.2, "PBE0-D3(BJ)": 9.4, "r²SCAN-D4": 9.5, "ωB97M(2)": 8.7, "CCSD(T)": 8.8}, "spread_across_methods_in_powers_of_ten": 0.8, "in_ωB97M-V": {"set_by": "the products' parting", "ΔH_kJ_per_mol": 116, "log10_of_the_prefactor_of_exp(−ΔH/RT)_per_s": 18.2}}}, "species": [{"species": "MoCl5(NH2Me)", "name": "pentachloro(methylamine)molybdenum", "formula": "CH5Cl5MoN", "spin": "doublet", "⟨S²⟩_in_ωB97M-V": 0.757, "starts_relaxed": {"by the learned potential": 40, "by DFT, until clearly higher": 2}, "in_PBE0-D3(BJ)": {"bonds_to_the_centre": [{"ligand": "Cl", "count": 3, "distances_Å": {"Mo–Cl": 2.306}, "bond_order": 0.85, "relaxed_force_constant_N_per_m": 190, "ligand's_intrinsic_charge_e": -0.33}, {"ligand": "Cl", "count": 1, "distances_Å": {"Mo–Cl": 2.216}, "bond_order": 1.06, "relaxed_force_constant_N_per_m": 269, "ligand's_intrinsic_charge_e": -0.18}, {"ligand": "Cl", "count": 1, "distances_Å": {"Mo–Cl": 2.292}, "bond_order": 0.89, "relaxed_force_constant_N_per_m": 205, "ligand's_intrinsic_charge_e": -0.3}, {"ligand": "NH2Me", "count": 1, "distances_Å": {"Mo–N": 2.295}, "bond_order": 0.38, "relaxed_force_constant_N_per_m": 107, "ligand's_intrinsic_charge_e": 0.25}], "angles_degrees": {"Cl–Mo–Cl": [87, 90, 91, 95, 100, 160, 165], "Cl–Mo–N": [78, 80, 87, 173]}, "centre's_charge_e": {"intrinsic": 1.25, "Bader": 2.16}, "centre's_intrinsic_spin_population": 0.92, "dipole_moment_D": 3.71, "highest_filled_level_eV": -7.32, "orbital_gap_eV": 2.52, "zero_point_energy_kJ_per_mol": 198.1, "entropy_at_298_K_J_per_mol_K": 478, "strongest_harmonic_infrared_bands_[cm⁻¹,km/mol]": [[349, 40], [379, 265], [426, 149], [1066, 103], [1250, 34]], "atoms_Å": "Mo 0.000 0.000 0.000; Cl -0.083 0.514 -2.246; Cl -0.726 -0.484 2.135; Cl 2.172 -0.368 0.242; Cl -0.713 -2.098 -0.585; Cl 0.115 2.252 0.522; C -3.269 -0.279 -0.498; N -2.192 0.660 -0.167; H -3.073 -0.718 -1.474; H -3.289 -1.074 0.244; H -4.234 0.231 -0.514; H -2.368 1.091 0.734; H -2.158 1.410 -0.850"}}, {"species": "MoCl5", "name": "molybdenum pentachloride", "formula": "Cl5Mo", "spin": "doublet", "⟨S²⟩_in_ωB97M-V": 0.757, "starts_relaxed": {"by the learned potential": 16, "by DFT, until clearly higher": 6}, "in_PBE0-D3(BJ)": {"bonds_to_the_centre": [{"ligand": "Cl", "count": 2, "distances_Å": {"Mo–Cl": 2.229}, "bond_order": 1.02, "relaxed_force_constant_N_per_m": 234, "ligand's_intrinsic_charge_e": -0.21}, {"ligand": "Cl", "count": 2, "distances_Å": {"Mo–Cl": 2.291}, "bond_order": 0.89, "relaxed_force_constant_N_per_m": 210, "ligand's_intrinsic_charge_e": -0.31}, {"ligand": "Cl", "count": 1, "distances_Å": {"Mo–Cl": 2.205}, "bond_order": 1.07, "relaxed_force_constant_N_per_m": 226, "ligand's_intrinsic_charge_e": -0.17}], "angles_degrees": {"Cl–Mo–Cl": [89, 93, 119, 121, 174]}, "centre's_charge_e": {"intrinsic": 1.2, "Bader": 2.09}, "centre's_intrinsic_spin_population": 0.89, "dipole_moment_D": 0.82, "highest_filled_level_eV": -7.73, "orbital_gap_eV": 2.44, "zero_point_energy_kJ_per_mol": 17.7, "entropy_at_298_K_J_per_mol_K": 401, "strongest_harmonic_infrared_bands_[cm⁻¹,km/mol]": [[151, 13], [180, 4], [396, 198], [429, 148], [452, 115]], "atoms_Å": "Mo 0.000 0.000 0.000; Cl -1.721 0.029 -1.417; Cl -1.262 -1.284 1.418; Cl 0.102 1.559 1.590; Cl 1.571 -1.539 -0.168; Cl 1.106 1.438 -1.401"}}, {"species": "MeNH2", "name": "methylamine", "formula": "CH5N", "smiles": "CN", "spin": "singlet"}], "run_times": ["search over shapes, conformers and spins, with the learned potential OrbMol-v2, 3 runs (6 to 13 atoms): 12 to 93 s each on 4 vCPUs (AMD EPYC, Intel Xeon).", "PBE0-D3(BJ) relaxations and vibrations, in the DFT code (13 atoms): 632 s on 8 vCPUs (AMD EPYC).", "single points in four functionals, with PBE0's charges and bond orders, in the DFT code (13 atoms): 243 s on 8 vCPUs (AMD EPYC).", "PBE0-D3(BJ) relaxations and vibrations, in the DFT code, 2 runs (6 to 7 atoms): 18 to 1,957 s each on 4 vCPUs (AMD EPYC).", "single points in four functionals, with PBE0's charges and bond orders, in the DFT code, 2 runs (6 to 7 atoms): 11 to 144 s each on 4 vCPUs (AMD EPYC).", "PBE0 single points without and with spin–orbit coupling, in the DFT code (13 atoms): 124 s on 8 vCPUs (AMD EPYC).", "CCSD(T) in a triple-zeta basis, and MP2 in a quadruple-zeta one, in the DFT code, in which at least one calculation stopped for want of memory (13 atoms): 844 s on 16 vCPUs (AMD EPYC).", "CCSD(T) in a triple-zeta basis, and MP2 in a quadruple-zeta one, in the DFT code, in which at least one calculation stopped for want of memory (13 atoms): 1,035 s on 32 vCPUs (AMD EPYC).", "CCSD(T) in a triple-zeta basis, and MP2 in a quadruple-zeta one, in the DFT code (13 atoms): 3,189 s on 60 vCPUs (Intel Xeon).", "PBE0 single points without and with spin–orbit coupling, in the DFT code, 2 runs (6 to 7 atoms): 3 to 94 s each on 4 vCPUs (AMD EPYC).", "CCSD(T) in a triple-zeta basis, and MP2 in a quadruple-zeta one, in the DFT code (6 atoms): 484 s on 16 vCPUs (AMD EPYC).", "CCSD(T) in a triple-zeta basis, and MP2 in a quadruple-zeta one, in the DFT code (7 atoms): 5 s on 4 vCPUs (AMD EPYC).", "PBE0-D3(BJ) single points of the two unrelaxed fragments, in the DFT code (6 atoms): 23 s on 4 vCPUs (AMD EPYC)."]}